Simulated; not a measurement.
{"formula": "VCrMn", "space_group": "P4mm", "property": "magnetic ground state among collinear orders", "method": {"name": "r²SCAN", "program": "dft", "known_error": "On metals of V to Ni other than oxides and halides in our tests, it told rightly whether a magnet has a net moment or is an antiferromagnet in 82 of 96, made strong magnets' net moments 14% too large on average, and gave moments to 13 of 22 that have no magnetic order. Its competing phases and elements may have used any of our builds. Put on one zero, their energies agreed within 0.13 meV per atom in nine of ten, but about one magnetic run in fifty ended in another state."}, "notes": ["The moments are spins alone, and a site's is that within a sphere whose radius is about 0.4 of its atom's shortest bond.", "A label such as V1 counts that element's sites, in the structure's order.", "Moments that are too large can reverse the polarisation's sign, as they do in iron.", "r²SCAN puts the magnetic metals Cr, Fe and Co too low in energy beside many of their compounds, so one that has been made can seem unstable, most of all where that element is among its competing phases.", "In our tests r²SCAN made most magnetic metals' net moments too large, a few by over half. A weak moment can be several times too large, and even a large one may not be real.", "r²SCAN's large moments on V or Cr made several metals' volumes over 5% too large in our tests."], "caution": "Some of these results are doubtful; see the notes after them.", "structure": {"cell": {"a": 2.983, "c": 8.891}, "sites": [["V", "1a", 0, 0, 0], ["V", "1a", 0, 0, 0.3339], ["Cr", "1a", 0, 0, 0.6642], ["Cr", "1b", 0.5, 0.5, 0.4999], ["Mn", "1b", 0.5, 0.5, 0.1676], ["Mn", "1b", 0.5, 0.5, 0.8355]], "relaxed_in": "r²SCAN", "starting_structure": "a calculated one from the Alexandria database"}, "values": {"magnetic_order": "ferrimagnetic", "kind_of_order_is_decided_in_this_method": true, "net_moment_μB_per_formula_unit": 0.21, "magnetisation_T": 0.061, "site_moments_μB": {"V1": -1.99, "V2": -1.83, "Cr1": -2.67, "Cr2": 2.23, "Mn1": 2.6, "Mn2": 2.99}, "spin_polarisation_at_fermi_level_percent": -24, "list_of_orders": [{"order": "the ground state's order (spins opposed in all of the Cr1–Cr2 pairs at 2.57 Å, all of the Mn2–V1 pairs at 2.57 Å, all of the Cr2–V2 pairs at 2.57 Å and all of the Cr1–Mn2 pairs at 2.60 Å)", "energy_meV_per_magnetic_atom": 0}, {"order": "spins opposed in all of the Cr1–Cr2 pairs at 2.57 Å, all of the Mn2–V1 pairs at 2.57 Å, none of the Cr2–V2 pairs at 2.57 Å and all of the Cr1–Mn2 pairs at 2.60 Å (0.3 to 1.9 μB on V)", "energy_meV_per_magnetic_atom": 94}, {"order": "spins opposed in all of the Cr1–Cr2 pairs at 2.57 Å, all of the Cr2–V2 pairs at 2.57 Å and all of the Cr1–Mn2 pairs at 2.60 Å (1.7 μB on only half of the V)", "energy_meV_per_magnetic_atom": 118}]}, "ground_state": {"method": "r²SCAN", "program": "dft", "energy_above_hull_meV_per_atom": 27}, "notes_on_the_results": {"notes": ["By their coarse meshes of k-points, the list's energies can be several meV off.", "The polarisation is averaged over about 0.1 eV, and is negative since it favours the minority spin.", "Spins are opposed in all of the Cr1–Cr2 pairs at 2.57 Å and in all of the Mn2–V1 pairs at 2.57 Å.", "This is the lowest state found from 55 collinear starts. The list's distances and energies, per V or Cr or Mn atom, are from rougher runs with fewer k-points, on the structure relaxed from parallel spins. Some spins of a parallel start turned over by themselves, so there is no relaxed parallel state to compare with. The list leaves out further states, from +173 up."]}}